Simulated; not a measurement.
{"formula": "Cs3Sn2Br5Cl2", "space_group": "I4/mmm", "property": "effective masses", "method": {"name": "r²SCAN+rVV10 without spin–orbit coupling or phonons, as the bare bands' conductivity masses, averaged over each edge's carriers at 300 K", "program": "The DFT code and BoltzTraP2 26.3.1", "known_error": "In our tests against HSE06 with spin–orbit coupling, r²SCAN's mean masses were 8% off for the electrons of 12 semiconductors and 13% off for the holes of nine, which were mostly too light."}, "notes": ["A carrier's mass is the harmonic mean over directions.", "The distance to the next band is the least at one k-point, among the states within 0.1 eV of the edge.", "Spin–orbit coupling on its heavy atoms can change the masses markedly.", "Values are capped at 50 mₑ. A heavier mass is only rough, and the interpolation's noise can make it far too light.", "Coordinates of k are in the reciprocal axes of the conventional cell.", "The remaining notes are on the crystal's structure and ground state.", "With spin–orbit coupling a gap in r²SCAN+rVV10 is usually too narrow, so it needn't be nearer the real one than the gap without."], "caution": "The crystal's structure or ground state is in some doubt; see the notes after the results.", "values": {"electron_mass_mₑ": 0.25, "electron_masses_by_direction_mₑ": {"in the ab plane": 0.17, "along c": 11}, "electron_density_of_states_mass_mₑ": 0.83, "effective_density_of_conduction_states_at_300_K_per_cm3": 1.9e+19, "conduction_bottom_at": "zone-boundary point k = (0.5, 0.5, 0)", "distance_to_the_next_conduction_band_eV": 0.0, "hole_mass_mₑ": 0.14, "hole_masses_by_direction_mₑ": {"in the ab plane": 0.096, "along c": "over 50"}, "hole_density_of_states_mass_mₑ": 0.42, "effective_density_of_valence_states_at_300_K_per_cm3": 6.9e+18, "valence_top_at": "zone-boundary point k = (0.5, 0.5, 0)", "distance_to_the_next_valence_band_eV": 0.46}, "structure": {"cell": {"a": 5.774, "c": 28.54}, "sites": [["Cs", "2a", 0, 0, 0], ["Cs", "4e", 0, 0, 0.1827], ["Sn", "4e", 0, 0, 0.3962], ["Br", "2b", 0, 0, 0.5], ["Br", "8g", 0, 0.5, 0.0994], ["Cl", "4e", 0, 0, 0.3008]], "relaxed_in": "r²SCAN+rVV10", "starting_structure": "a calculated one from the Alexandria database"}, "ground_state": {"method": "r²SCAN+rVV10", "program": "dft", "energy_above_hull_meV_per_atom": 28, "magnetic_order": "none"}, "notes_on_the_results": {"notes": ["Holes, whose edge lies at the zone-boundary point k = (0.5, 0.5, 0): 0.096 mₑ in the ab plane and over 100000 along c, with a harmonic mean of 0.14. Their density-of-states mass, with all bands and valleys, is 0.42 mₑ. At the edge's own wavevector, the next band lies 0.48 eV lower. Among the states within 0.1 eV of the edge, that vertical distance falls to about 0.46 eV.", "The remaining notes are on the crystal's structure and ground state.", "At its size, the gap in r²SCAN+rVV10 is typically 20 to 40% too narrow, by our tests, and can be under half the real one."]}, "run_times": {"this_property": ["r²SCAN+rVV10 single point with band energies, 2 runs (12 atoms, 25 k-points): 7 s (bands at 2 k-points) and 19 s (bands at 18 k-points) on 4 vCPUs (Intel Xeon).", "r²SCAN+rVV10 single point with band energies, 5 runs (12 atoms, 25 k-points): from 5 s (bands at 44 k-points) to 35 s (bands at 320 k-points) on 16 vCPUs, summing to 75 s.", "BoltzTraP2, band interpolation and Boltzmann transport (12 atoms, 6 bands, 377 irreducible k-points): 5 s on 4 vCPUs (Intel Xeon).", "Together these used 22 vCPU-minutes."]}}